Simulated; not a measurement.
{"formula": "K2O2", "space_group": "Cmce", "property": "band gap under pressure", "method": {"name": "r²SCAN, from cells of slightly less and more volume with the shape and atoms relaxed, at 0 K", "program": "dft", "known_error": "In our tests of r²SCAN on nine mostly stiff crystals without moments, the gap's dE/d ln V was on average 1.0 eV from the measured one and its dE/dP 7 meV per GPa, though a soft crystal's error per GPa can be many times that."}, "notes": ["The remaining notes are on the crystal's structure and ground state.", "The gap in r²SCAN is typically 20 to 30% too narrow, by our tests."], "structure": {"cell": {"a": 6.694, "b": 6.961, "c": 6.45}, "sites": [["K", "8e", 0.25, 0.159, 0.25], ["O", "8f", 0, 0.0874, 0.5687]], "relaxed_in": "r²SCAN", "starting_structure": "a measured one from the Crystallography Open Database"}, "values": {"gap_slope_with_pressure_meV_per_GPa": 106, "gap_slope_with_log_volume_eV": -3.94, "least_direct_gap_slope_with_log_volume_eV": -3.9, "hydrostatic_bulk_modulus_GPa": 37.2}, "ground_state": {"method": "r²SCAN", "program": "dft", "energy_above_hull_meV_per_atom": 0, "band_gap_eV": 2.95, "magnetic_order": "none"}, "notes_on_the_results": {"notes": ["With 2% less and more volume (steps of 0.02 in ln V), and the shape and atoms relaxed, the pressure changes by +0.78 and −0.71 GPa, which is a bulk modulus of 37.2 GPa. Each 1% of volume changes a by 0.25%, b by 0.35% and c by 0.40%.", "The r²SCAN gap changes by +79 meV when squeezed and by −79 meV when stretched, so dE/d ln V is −3.94 eV and dE/dP is 105.9 meV per GPa.", "The least direct gap changes by +78 meV when squeezed and by −78 meV when stretched, so its dE/d ln V is −3.90 eV and its dE/dP is 104.9 meV per GPa."]}, "run_times": {"this_property": ["r²SCAN relaxation in a fixed cell, 6 runs (8 atoms, 256 k-points): from 7 s to 9 s (both of those: 3 steps) on 16 vCPUs (AMD EPYC), summing to 47 s.", "r²SCAN single point with band energies, 3 runs (8 atoms, 72 k-points): from 11 s (bands at 57 k-points) to 11 s (bands at 45 k-points) on 4 vCPUs (AMD EPYC), summing to 33 s.", "Together these used 15 vCPU-minutes."]}}